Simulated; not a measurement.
{"formula": "Na2PuTe3", "space_group": "C2/m", "property": "relaxed structure and formation energy", "method": {"name": "r²SCAN+rVV10", "program": "dft", "known_error": "On compounds of Pa to Cm in our tests, with or without rVV10, it missed over 50 measured formation enthalpies by 0.07 to 0.08 eV per atom and 147 volumes by 2.2% on average."}, "notes": ["A learned potential took the relaxation's first steps, and DFT finished it. No distortion of lower symmetry was looked for, except any that an order of spins or orbitals brings, so the crystal may be unstable against one.", "The values with spin–orbit coupling rest on a further run, with no atom moved and the spins started along c. All the others leave it out. With Pa to Cm we haven't tested the coupling's effect on the formation energy against measurement, and it can differ much between functionals and between programs.", "The hull is built from a list of measured and predicted phases of these elements, in the same method. Most of those were relaxed by a learned potential and then loosely by DFT, which in a few left the potential's cell as it was.", "In our tests the cohesive energies of Th to Cm missed by up to 1 eV per atom.", "The density takes Pu's mass number as 244.", "A label such as Na1 counts that element's sites, in the structure's order.", "The formation energy is relative to bcc Na, distorted δ-Pu (not its usual form, antiferromagnetic in r²SCAN+rVV10, unlike the real metal) and trigonal Te.", "Our list of phases has no other structure of this formula, so none was compared.", "A partly filled 5f shell has several states in r²SCAN, and a calculation can end in one that is up to 0.1 eV per atom above the lowest, with another gap and another ranking of the magnetic orders.", "The moments on plutonium are the spins alone, without the orbital moment, which opposes the spin and is usually as large or larger. The real moments on plutonium, and their order, may be quite different, or they may vanish. With five 5f electrons plutonium's real moment is about 1 μB at most, and with six it is zero, so a larger spin here doesn't mean a larger real moment.", "Plutonium has no stable isotope, so this crystal is radioactive.", "Its gap is called direct or indirect in the zone of the magnetic cell, which is twice as large as the crystal's primitive cell and folds its bands.", "Its band edges weren't searched for again with spin–orbit coupling, so its gap with that may be too wide. Its two gaps alone don't show whether spin–orbit coupling has inverted the bands.", "r²SCAN+rVV10 can choose the wrong magnetic order, or give one to a crystal that really has none."], "caution": "Some of these results are doubtful; see the notes after them.", "values": {"formation_energy_eV_per_atom": -1.162, "energy_above_hull_meV_per_atom": 32, "cohesive_energy_eV_per_atom": 3.41, "band_gap_eV": 0.29, "gap_is_direct": false, "least_direct_gap_eV": 0.33, "density_g_per_cm3": 5.87, "volume_Å3_per_atom": 31.73, "magnetic_order": "antiferromagnetic", "kind_of_order_is_decided_in_this_method": true, "net_moment_μB_per_formula_unit": 0.0, "formation_energy_with_spin_orbit_eV_per_atom": -1.17, "band_gap_with_spin_orbit_eV": 0.19, "dimensions_of_bonding": 3, "is_polar": false, "nearest_neighbours_Å": {"Pu–Te": 3.05, "Na–Te": 3.13}, "neighbours": {"Na1": "6 Te (2 at 3.13 and 4 at 3.29 Å) [NaTe₆ octahedron, angles 86 to 94°]", "Na2": "6 Te (2 at 3.20 and 4 at 3.22 Å) [NaTe₆ octahedron, angles 85 to 95°]", "Na3": "6 Te (2 at 3.18, 2 at 3.22 and 2 at 3.28 Å) [NaTe₆ octahedron, angles 85 to 95°]", "Pu": "6 Te (4 at 3.05 and 2 at 3.07 Å) [PuTe₆ octahedron, angles 85 to 92°]", "Te1": "2 Pu at 3.07 Å and 4 Na (1 at 3.13, 1 at 3.20 and 2 at 3.22 Å)", "Te2": "2 Pu at 3.05 Å and 4 Na at 3.18 to 3.29 Å"}, "lowest_mixture_of_other_formulas": [{"formula": "NaPuTe2", "space_group": "R-3m", "share_of_atoms": 0.667, "formation_energy_eV_per_atom": -1.364, "structure_is_from": "Alexandria"}, {"formula": "Na2Te", "space_group": "Fm-3m", "share_of_atoms": 0.2, "formation_energy_eV_per_atom": -1.104, "structure_is_from": "the Materials Project"}, {"formula": "NaTe3", "space_group": "P-3c1", "share_of_atoms": 0.133, "formation_energy_eV_per_atom": -0.471, "structure_is_from": "the Materials Project"}], "energy_above_that_mixture_meV_per_atom": 32}, "structure": {"cell": {"a": 7.706, "b": 13.56, "c": 7.748, "beta": 109.84}, "sites": [["Na", "2a", 0, 0, 0], ["Na", "2d", 0, 0.5, 0.5], ["Na", "4g", 0, 0.3402, 0], ["Pu", "4h", 0, 0.1672, 0.5], ["Te", "4i", 0.2292, 0, 0.7356], ["Te", "8j", 0.2463, 0.1753, 0.2636]], "relaxed_in": "r²SCAN+rVV10", "before_relaxation": {"source": "a calculated one from the Alexandria database", "space_group": "C2/m", "cell": {"a": 7.809, "b": 13.544, "c": 7.848, "beta": 109.49}, "sites": [["Na", "2a", 0, 0, 0], ["Na", "2d", 0, 0.5, 0.5], ["Na", "4g", 0, 0.3399, 0], ["Pu", "4h", 0, 0.167, 0.5], ["Te", "4i", 0.2266, 0, 0.7328], ["Te", "8j", 0.2462, 0.1762, 0.2679]]}}, "notes_on_the_results": {"notes": ["Through their 6 Te, Na1 and Na3 each share edges with 8 Na and 4 Pu, and corners with 2 Na (Na–Te–Na 174 to 175°) and 4 Pu. Through its 6 Te, Na2 shares edges with 6 Na and 6 Pu, and corners with 6 Na (Na–Te–Na 174 to 175°). Through its 6 Te, Pu shares edges with 9 Na and 3 Pu, and corners with 6 Na.", "A run with spin–orbit coupling can settle in several states, so it was started both afresh and from the saved density of a run without the coupling. The start from the density gives the values with the coupling, since it ended 8 meV per Pu atom below the fresh start, which had a gap of 0.16 eV. These starts can't rule out a still lower state. Each run that read the density was on the DFT code, and its time includes a repeat of the run that saved it.", "In r²SCAN+rVV10, a gap as narrow as this crystal's is often half the real one, or less."]}, "run_times": {"relaxation_and_ground_state": ["The learned potential PET-OMat, first guess at the structure, which DFT may not use (12 atoms): 13 s on 4 vCPUs (Intel Xeon).", "r²SCAN+rVV10 single point, 3 runs (12 atoms, spin-polarised): from 3.0 min (36 k-points, light settings) to 6.3 min (3×3×3 k-mesh) on 4 vCPUs (Intel Xeon), summing to 13 min.", "r²SCAN+rVV10 single point, 13 runs (spin-polarised): from 22 s (24 atoms, 20 k-points, light settings) to 3.4 min (12 atoms, 160 k-points) on 16 vCPUs, summing to 17 min.", "r²SCAN+rVV10 relaxation (12 atoms, 60 k-points, spin-polarised, 6 steps): 3.7 min on 16 vCPUs (Intel Xeon).", "r²SCAN+rVV10 single point with band energies, 3 runs (24 atoms, spin-polarised): from 2.4 min (60 k-points, bands at 44 k-points) to 4.2 min (24 k-points, bands at 9 k-points) on 16 vCPUs, summing to 9.2 min.", "r²SCAN+rVV10+SOC single point with band energies, 2 runs (24 atoms, 24 k-points, bands at 9 k-points): 17 to 22 min each on 16 vCPUs (Intel Xeon).", "Together these used 19 vCPU-hours."]}}